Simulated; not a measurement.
{"material": "amorphous Si₀.₇Nb₀.₃O₂.₁₅ on 4H-SiC", "family": "amorphous insulators on GaN and silicon carbide", "design": {"channel": "4H-SiC", "host": "Si", "guest": "Nb", "share": 0.3, "nitrogen": 0}, "what": "one cell of amorphous Si₀.₇Nb₀.₃O₂.₁₅", "formula": "Nb10O73Si24", "method": "Quenched from the melt with the learned potential PET-MAD, which also gave the vibrations, and relaxed with its cell in r²SCAN (our DFT code). The gap with vibrations is from one snapshot, so its difference from the gap at rest is noisy. A gap is at Γ. It passes over one filled level for every 20 anions, and up to as many empty ones that are spread over fewer than ten atoms. The optical permittivity is from r²SCAN in VASP.", "check_against_measurements": {"summary": "Barriers for holes were compared with 18 photoemission values from three groups, mostly of simple oxides on GaN. A change of insulator within one group's values was 0.63 eV off, against 1.03 eV for predicting no change, but among the metal oxides alone it was hardly better than predicting no change. Barriers for electrons failed the same check (1.6 eV off, no better than no change), and oxynitrides, the interface's own dipole and the other properties are unchecked.", "properties": {"barrier for holes": {"bar": "missed, with an error in a change of 0.63 eV, where 0.5 was allowed and predicting no change gives 1.03", "least_change_taken_as_resolved": "0.65 eV"}}, "failed": {"barrier for electrons": "an error in a change of 1.63 eV, against a bar of 0.50 and 1.60 for predicting no change"}}, "known_limit": "Against 12 measured cases on GaN and SiC, ten of this method's conduction edges were within about 0.8 eV, as often high as low. MgO's was about 3 eV too low, and that of an oxide of Al and Ti 1.5 eV too high. So a change in the barrier for electrons between insulators was no better than predicting none.", "caveats": ["By our own rule, a cell is partly crystallised if its cations' strongest Bragg peak is over half a perfect crystal's. Glassy ones have 0.15 to 0.4 of it, and some lie between.", "The hybrid's gaps of these glasses can miss those of real films by about 2 eV either way. Silica's is 9.9 eV against a measured 8.9 (Afanas'ev and Stesmans, 2000), and MgO's barriers on GaN are 2.3 eV for holes and 0.1 for electrons, against a measured 1.2 and 2.8 (Supardan and colleagues, 2019)."], "quench_ps": 13.8, "partly_crystallised": false, "density_g_cm3": 2.459, "optical_permittivity_zz": 2.474, "gap_ev": {"r2scan": 4.207, "hse06": 5.332, "dielectric_dependent_pbe0": 7.603, "dielectric_dependent_pbe0_with_vibrations": 7.603}, "cations": {"Nb": {"anions_around": 5.3, "median_bond_angstrom": 1.934}, "Si": {"anions_around": 4.0, "median_bond_angstrom": 1.625}}, "largest_force_left_ev_angstrom": 0.034, "structure_from_learned_potential": {"lattice_angstrom": [[12.314, 0.0, 0.0], [0.0, 12.314, 0.0], [0.0, 0.0, 12.314]], "sites_fractional": [["O", 0.3268, 0.9788, 0.9203], ["O", 0.8264, 0.1492, 0.1176], ["O", 0.6938, 0.9651, 0.0115], ["O", 0.1377, 0.3917, 0.1326], ["O", 0.2893, 0.8525, 0.7496], ["O", 0.2308, 0.7757, 0.2633], ["Si", 0.9526, 0.5803, 0.6272], ["Si", 0.6638, 0.3612, 0.3326], ["Si", 0.3122, 0.1103, 0.4038], ["Si", 0.5662, 0.7777, 0.2949], ["Nb", 0.7845, 0.0122, 0.5317], ["Nb", 0.1885, 0.7406, 0.8016], ["Si", 0.5001, 0.5427, 0.2576], ["O", 0.9582, 0.7018, 0.5758], ["O", 0.9183, 0.2867, 0.9269], ["O", 0.4786, 0.9357, 0.5593], ["Si", 0.9435, 0.2211, 0.5737], ["O", 0.7423, 0.3231, 0.0335], ["O", 0.0093, 0.5571, 0.1665], ["Si", 0.8121, 0.2785, 0.1376], ["O", 0.2854, 0.0153, 0.3173], ["O", 0.2343, 0.6181, 0.7191], ["O", 0.3772, 0.8744, 0.1026], ["Nb", 0.0711, 0.6333, 0.0478], ["O", 0.9336, 0.4609, 0.3711], ["O", 0.446, 0.8217, 0.3235], ["O", 0.4077, 0.0333, 0.7285], ["O", 0.4343, 0.1506, 0.3727], ["O", 0.0565, 0.2846, 0.3256], ["O", 0.8651, 0.9286, 0.4263], ["Si", 0.7949, 0.3299, 0.9126], ["Si", 0.808, 0.1603, 0.7579], ["O", 0.7402, 0.2572, 0.8174], ["Si", 0.8485, 0.4302, 0.4669], ["O", 0.8227, 0.0667, 0.8516], ["O", 0.9781, 0.9923, 0.092], ["O", 0.1665, 0.4755, 0.341], ["O", 0.418, 0.5421, 0.3649], ["Si", 0.2841, 0.893, 0.0107], ["O", 0.7514, 0.8821, 0.6027], ["O", 0.1089, 0.0874, 0.4155], ["O", 0.6133, 0.8589, 0.2032], ["O", 0.2469, 0.7859, 0.9461], ["Si", 0.9003, 0.5412, 0.8759], ["O", 0.1859, 0.937, 0.0919], ["O", 0.0418, 0.7783, 0.0907], ["O", 0.337, 0.3799, 0.0089], ["O", 0.0637, 0.8803, 0.4994], ["Nb", 0.6085, 0.8583, 0.5431], ["O", 0.2683, 0.4984, 0.533], ["O", 0.8597, 0.6451, 0.947], ["Nb", 0.0047, 0.9774, 0.388], ["O", 0.4779, 0.8513, 0.8406], ["O", 0.0045, 0.4932, 0.9489], ["Si", 0.4256, 0.0514, 0.5997], ["O", 0.1296, 0.2441, 0.9637], ["O", 0.6253, 0.7787, 0.4154], ["O", 0.4263, 0.339, 0.4736], ["O", 0.8643, 0.3092, 0.5167], ["O", 0.0675, 0.2538, 0.5409], ["O", 0.571, 0.6529, 0.2574], ["Si", 0.7563, 0.9617, 0.8923], ["O", 0.0559, 0.9015, 0.2651], ["O", 0.1681, 0.6948, 0.5348], ["O", 0.8364, 0.8559, 0.8998], ["O", 0.6122, 0.2636, 0.4059], ["O", 0.9199, 0.2096, 0.7033], ["Si", 0.5977, 0.8192, 0.7992], ["Si", 0.4979, 0.2279, 0.4584], ["Si", 0.7773, 0.7467, 0.9462], ["Si", 0.3766, 0.9309, 0.8072], ["O", 0.7285, 0.4392, 0.4158], ["O", 0.6521, 0.0003, 0.4664], ["Nb", 0.0401, 0.3373, 0.011], ["Si", 0.8853, 0.0457, 0.1717], ["O", 0.3296, 0.3767, 0.257], ["Nb", 0.0457, 0.432, 0.2683], ["O", 0.9199, 0.1029, 0.5172], ["Nb", 0.3234, 0.4282, 0.4008], ["O", 0.748, 0.7688, 0.0726], ["O", 0.0876, 0.801, 0.7039], ["O", 0.7464, 0.3058, 0.2472], ["Nb", 0.3237, 0.8777, 0.2491], ["O", 0.8585, 0.5151, 0.5653], ["O", 0.7479, 0.1065, 0.6539], ["Si", 0.1894, 0.5795, 0.5973], ["O", 0.6641, 0.9338, 0.8023], ["O", 0.5766, 0.4361, 0.2696], ["O", 0.9249, 0.5805, 0.755], ["O", 0.2454, 0.2296, 0.4095], ["O", 0.3152, 0.0646, 0.5289], ["O", 0.6651, 0.7323, 0.8744], ["O", 0.8019, 0.4549, 0.873], ["Si", 0.0645, 0.9013, 0.1327], ["O", 0.5862, 0.7759, 0.6738], ["O", 0.5019, 0.1572, 0.5717], ["O", 0.9364, 0.0791, 0.286], ["Si", 0.711, 0.8867, 0.1193], ["Si", 0.0691, 0.7748, 0.5737], ["Nb", 0.2967, 0.453, 0.1184], ["O", 0.2088, 0.5862, 0.0678], ["O", 0.0822, 0.6761, 0.8927], ["O", 0.4256, 0.5394, 0.151], ["O", 0.7988, 0.9487, 0.1928], ["O", 0.0709, 0.5227, 0.6138], ["O", 0.9347, 0.3324, 0.1435], ["Si", 0.1133, 0.2182, 0.4216]]}, "structure_after_r2scan": {"lattice_angstrom": [[12.844, 0.299, -0.028], [0.299, 12.222, 0.232], [-0.028, 0.232, 11.931]], "sites_fractional": [["O", 0.3288, 0.9588, 0.9192], ["O", 0.8079, 0.1544, 0.1133], ["O", 0.6899, 0.9639, 0.0121], ["O", 0.1306, 0.3936, 0.135], ["O", 0.3012, 0.8325, 0.7468], ["O", 0.2385, 0.7996, 0.3364], ["Si", 0.9537, 0.5851, 0.6209], ["Si", 0.663, 0.3675, 0.3373], ["Si", 0.3266, 0.1219, 0.4036], ["Si", 0.5636, 0.7773, 0.2972], ["Nb", 0.7963, 0.0081, 0.5242], ["Nb", 0.1917, 0.7344, 0.7973], ["Si", 0.4843, 0.5438, 0.2577], ["O", 0.9668, 0.7053, 0.5612], ["O", 0.9216, 0.2917, 0.9206], ["O", 0.5043, 0.9338, 0.5596], ["Si", 0.9496, 0.2128, 0.5734], ["O", 0.7474, 0.339, 0.0219], ["O", 0.9997, 0.5587, 0.1639], ["Si", 0.8057, 0.2849, 0.1343], ["O", 0.2952, 0.0386, 0.31], ["O", 0.2276, 0.6018, 0.726], ["O", 0.3288, 0.8637, 0.1212], ["Nb", 0.0621, 0.6377, 0.0432], ["O", 0.9322, 0.4654, 0.3687], ["O", 0.4555, 0.8372, 0.3345], ["O", 0.4136, 0.0164, 0.7306], ["O", 0.4409, 0.1645, 0.3715], ["O", 0.0651, 0.2913, 0.3307], ["O", 0.8805, 0.9278, 0.4236], ["Si", 0.8034, 0.3405, 0.8999], ["Si", 0.8081, 0.1626, 0.75], ["O", 0.751, 0.2708, 0.803], ["Si", 0.8507, 0.4337, 0.466], ["O", 0.8068, 0.0686, 0.8505], ["O", 0.9507, 0.9907, 0.0796], ["O", 0.165, 0.4861, 0.3431], ["O", 0.4035, 0.5409, 0.3664], ["Si", 0.2619, 0.8861, 0.0065], ["O", 0.7661, 0.879, 0.6049], ["O", 0.114, 0.0887, 0.4074], ["O", 0.6123, 0.8551, 0.2007], ["O", 0.2408, 0.7736, 0.9463], ["Si", 0.9064, 0.5469, 0.8722], ["O", 0.1521, 0.9463, 0.0433], ["O", 0.0335, 0.7818, 0.0903], ["O", 0.3153, 0.386, 0.0041], ["O", 0.0737, 0.8772, 0.4836], ["Nb", 0.6304, 0.8546, 0.5405], ["O", 0.259, 0.4778, 0.5451], ["O", 0.87, 0.6461, 0.9545], ["Nb", 0.0122, 0.9864, 0.3795], ["O", 0.486, 0.8321, 0.8412], ["O", 0.0069, 0.4923, 0.9443], ["Si", 0.441, 0.0436, 0.6017], ["O", 0.1133, 0.222, 0.9935], ["O", 0.6342, 0.768, 0.4134], ["O", 0.4283, 0.3401, 0.4826], ["O", 0.8745, 0.311, 0.5188], ["O", 0.0703, 0.2416, 0.5498], ["O", 0.5452, 0.6568, 0.2545], ["Si", 0.7474, 0.9617, 0.8893], ["O", 0.0675, 0.9195, 0.2486], ["O", 0.1672, 0.6793, 0.53], ["O", 0.8311, 0.8567, 0.8972], ["O", 0.6142, 0.269, 0.4147], ["O", 0.924, 0.1944, 0.7057], ["Si", 0.6053, 0.812, 0.8028], ["Si", 0.504, 0.2316, 0.4634], ["Si", 0.7842, 0.7469, 0.9549], ["Si", 0.3823, 0.9096, 0.8073], ["O", 0.7326, 0.4396, 0.4174], ["O", 0.6696, 0.9949, 0.4554], ["Nb", 0.0314, 0.3301, 0.0211], ["Si", 0.8687, 0.0473, 0.1674], ["O", 0.3205, 0.372, 0.2625], ["Nb", 0.05, 0.4418, 0.2732], ["O", 0.9282, 0.099, 0.5105], ["Nb", 0.3199, 0.4252, 0.408], ["O", 0.7627, 0.7704, 0.0856], ["O", 0.0977, 0.8019, 0.6924], ["O", 0.7377, 0.3141, 0.2434], ["Nb", 0.3233, 0.8866, 0.2767], ["O", 0.862, 0.5215, 0.563], ["O", 0.7555, 0.1124, 0.6407], ["Si", 0.1819, 0.5648, 0.6038], ["O", 0.6572, 0.932, 0.8006], ["O", 0.5701, 0.4432, 0.2786], ["O", 0.9256, 0.6007, 0.7505], ["O", 0.248, 0.2326, 0.4234], ["O", 0.3357, 0.0586, 0.5261], ["O", 0.6749, 0.7289, 0.8877], ["O", 0.8114, 0.4671, 0.8581], ["Si", 0.051, 0.9104, 0.1137], ["O", 0.6079, 0.7682, 0.6751], ["O", 0.5093, 0.1519, 0.5772], ["O", 0.9292, 0.083, 0.2768], ["Si", 0.7118, 0.8868, 0.1262], ["Si", 0.0756, 0.7693, 0.5619], ["Nb", 0.2836, 0.4549, 0.1204], ["O", 0.1954, 0.5918, 0.0774], ["O", 0.0803, 0.679, 0.8858], ["O", 0.412, 0.5333, 0.1489], ["O", 0.7873, 0.9542, 0.2027], ["O", 0.0661, 0.5165, 0.6179], ["O", 0.9257, 0.325, 0.1456], ["Si", 0.121, 0.2172, 0.428]]}, "run_times": ["r²SCAN and HSE06 on the channel's crystal in our DFT code (8 atoms): 8 s on 16 vCPUs (Intel Xeon).", "melt, quench and vibrations of the glass with PET-MAD, 6 runs (107 atoms): 1,964 to 2,079 s each on 4 vCPUs (AMD EPYC).", "r²SCAN relaxation of the glass in our DFT code, 6 runs (107 atoms): 195 to 845 s each on 16 vCPUs (AMD EPYC).", "levels of the glass in our DFT code, once with HSE06 and twice with dielectric-dependent PBE0, 6 runs (107 atoms): 280 to 565 s each on 16 vCPUs (AMD EPYC, Intel Xeon).", "melt and quench of the insulator on the channel with PET-MAD, 10 runs (284 atoms): 806 to 1,575 s each on 16 vCPUs (AMD EPYC, Intel Xeon).", "r²SCAN relaxation of the stack in our DFT code, 10 runs (380 atoms): 199 to 353 s each on 16 vCPUs (AMD EPYC, Intel Xeon)."]}